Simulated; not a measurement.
{"reaction": "[CeCl(H₂O)₇]³⁺ + Cl⁻ ⇌ [CeCl₂(H₂O)₆]²⁺ + H₂O", "what": "Binding of Cl⁻, to give Ce(IV) with 2 × chloride, at a net charge of +2", "ligand": {"name": "chloride", "as_a_neutral_molecule": "HCl", "SMILES_without_its_movable_protons,_and_with_its_donors_numbered": "[Cl-:1]"}, "about": "An equilibrium in water at 25 °C and infinite dilution, of the sort that decides what wet etches, cleans and polishes dissolve and keep in solution. A complex here has one central atom, and is given in its lowest form found, with whatever number of bound waters that has. Ions and ligands are crossed to fill series, so many of these species would really precipitate, polymerise or react further, or form too slowly to be seen, and none of that is considered.", "series": ["Binding of Cl⁻, to give M(IV) with 2 × chloride, at a net charge of +2", "Binding of L, with a charge of −1, to give Ce(IV) with 2 × L, at a net charge of +2", "Binding of Cl⁻, to give Ce(IV) with n × chloride, at a net charge of +4 − n"], "method": {"solvent": "There are two models of the water, both inside a continuum. The fuller one gives each solute 12 explicit outer waters, beyond any that are bound to its centre. The other has no outer waters. The continuum has no hydrogen bonds, and hydrates small or highly charged ions too weakly, so without outer waters a reaction that neutralises charge is often too favourable by many powers of ten.", "structures": "The learned potential OrbMol-v2, with a cheap continuum and corrections from DFT, searched the number of bound waters, the donors, the protons' places, the shape and the conformation. The lowest forms were then relaxed in B3LYP-D4 by PySCF, in C-PCM water with SMD's radii, with def2-SVP on H to F, def2-TZVP on heavier atoms (less the main groups' f functions), and diffuse functions on N, chalcogens and halogens. They were ranked by their free energy in ωB97M-V, the main method, less 8 kJ/mol for each bound water, which is our estimate of its gain from outer waters. The lowest was given outer waters, as were any close second and any likely form with one or two more bound waters, which may last only among outer ones. The lowest of those was then taken, by that method and the potential's vibrations, or by DFT's own where those were in doubt. It's used in every method. The model with no outer waters uses the form from which that cluster was begun, which needn't be its own lowest. Except under its clusters, a species is described below as it is with no outer waters.", "outer_waters": "The learned potential searched about 250 arrangements of the outer waters on that form, and B3LYP-D4 relaxed the whole of the likeliest cluster in which the solute keeps its protons and ligands. Its vibrations are from one-sided differences of DFT's forces, less the potential's estimate of their anharmonic error. A solute X has the chemical potential of X(H₂O)₁₂, less that of (H₂O)₁₂ at a twelfth of the liquid's concentration. One minimum so stands for the liquid's many arrangements. Bound waters may come off as it relaxes, which leaves more than 12 outer ones, and those further ones are subtracted at water's own chemical potential. The solute's conformation isn't searched again among the waters, so it may keep an inner hydrogen bond that they would really open. A free ligand, or an ion with only water's ligands, usually has the mean of two or three independent searches. Any CCSD(T) value with outer waters is ωB97M-V's, plus what CCSD(T) changes in the reaction without them, in which each proton is for this counted as H₃O⁺ less H₂O. There is none if a species has another form among the waters.", "free_energies": "All methods share the terms for nuclear motion: a rigid rotor with B3LYP-D4's unscaled harmonic vibrations, from differences of its forces, with Grimme's free-rotor entropy for modes under about 100 cm⁻¹. Small imaginary wavenumbers, which waters' nearly free turns often give, count as real. The terms include the spin's multiplicity and the symmetry number, which for a complex and its clusters is that of its donors on the nearest ideal polyhedron, halved if it's chiral and its ligand isn't. A linear complex has the whole molecule's, if that is larger. Other forms, conformers and orbital degeneracy aren't counted. Solutes are at 1 mol/L, and water is the pure liquid.", "stand_ins": "So it searched again, with a closed-shell element standing in for the centre, for the forms and outer waters of [CeCl(H₂O)₇]³⁺, and for the forms and outer waters of [CeCl₂(H₂O)₆]²⁺. DFT relaxed both results with the real element, and the second was taken if it was clearly lower or a new form.", "energies": "Final energies are single points by PySCF, in the def2-TZVPD basis with density fitting, in SMD's continuum of water at 25 °C, with SMD18's radii for Br and I and at least 2 Å for each metal. Elements past Kr have def2's scalar-relativistic core potentials, and there is no other relativity, no spin–orbit coupling and no counterpoise correction. The second continuum is C-PCM, with 1.2 times the van der Waals radii (1.32 Å for H, and at least 2.4 Å for metals) and no surface tensions. The values in a vacuum are on the same structures. There most ions with two or more negative charges don't bind their last electrons, which only the basis holds in. Ce has def2-TZVP, with no diffuse functions.", "water": "With outer waters, a water molecule's chemical potential is the step from (H₂O)₁₂ to (H₂O)₁₃, by the means of about 16 searches of each. Without them, it's that of one molecule in the continuum, at 55.34 mol/L.", "properties": "Charges, spins and Wiberg's bond orders are of ωB97M-V's orbitals in SMD, in intrinsic atomic orbitals that are built on the free atoms' Hartree–Fock orbitals. The frontier levels are that calculation's too, where the lowest empty one is often a diffuse state, and the dipole is about the centre of mass.", "tests": "Of 464 species that were searched again with twice the starts, 13 came out over 14 kJ/mol lower with outer waters, which is 2.5 powers of ten in a constant, and 13 as much higher. The largest fall was 25 kJ/mol. Of 925 searches of outer waters on ions that had several, 1 ended over 25 kJ/mol above their middle one, or the lower of two. Such a stray is left out, but wouldn't be noticed in a complex with a ligand, which nearly always has only one. In 189 reactions with no outer waters, ωB97M-V/def2-QZVPPD was 2.9 kJ/mol from the main method on average (4.2% of their free energies' mean size). In 189 reactions with no outer waters, ωB97M-V by Psi4 was 0.9 kJ/mol from the main method on average (1.3% of their free energies' mean size).", "runs": "The runs below include those on rival forms, whose warnings needn't apply to the forms that are used."}, "results": [{"model": "with 12 outer waters", "equation": "[CeCl(H₂O)₇]³⁺ + Cl⁻ ⇌ [CeCl₂(H₂O)₆]²⁺ + H₂O", "known_error": "Against 553 binding constants that were measured, or follow from measured constants, ωB97M-V's values with 12 outer waters were 2.5 powers of ten off on average (50% of their mean size), with a mean error of +1.8. The other methods' average misses were: PBE0-D3(BJ) 3.3, r²SCAN-D4 2.9, CCSD(T) 2.5 (on 131). Between like-charged cases that differ only in the ion or the ligand, the 2741 changes were off by 67% of their measured mean size, and 92% of the 1754 of a power of ten or more had the right sign. Within one oxidation state, the 2708 changes were off by 67% of their measured mean size, and 92% of the 1736 of a power of ten or more had the right sign. The check of ωB97M-V, whose marks were 2 powers of ten, 50% and 85%, was missed. For the 270 with a ligand that we class, like this one, as binding by one donor, the mean error was +0.3, with a standard deviation of 1.9. For the 51 with this case's charges, the mean error was +0.3, with a standard deviation of 2.1. For the 39 with this ligand, the mean error was −1.0, with a standard deviation of 2.0. Too few have this ion to give an error for those.", "scatter": "Independent searches of one solute's outer waters scatter by about 6 kJ/mol, which here is a standard deviation of about 1.5 in the value.", "log₁₀ K of binding": {"ωB97M-V": -1.6, "PBE0-D3(BJ)": -0.5, "r²SCAN-D4": -0.4}, "agreement": "The 3 methods agree in sign, and span 1.2, or 75% of ωB97M-V's value. They share the structures and the model of the water, whose errors aren't in that spread."}, {"model": "with no outer waters", "equation": "[CeCl(H₂O)₇]³⁺ + Cl⁻ ⇌ [CeCl₂(H₂O)₆]²⁺ + H₂O", "known_error": "Against 553 binding constants that were measured, or follow from measured constants, ωB97M-V's values with no outer waters were 9.3 powers of ten off on average (185% of their mean size), with a mean error of +9.3. The other methods' average misses were: PBE0-D3(BJ) 10.0, r²SCAN-D4 10.1, LC-ωPBE-D3(BJ) 10.4, CCSD(T) 9.1 (on 188). Between like-charged cases that differ only in the ion or the ligand, the 2741 changes were off by 121% of their measured mean size, and 93% of the 1754 of a power of ten or more had the right sign. Within one oxidation state, the 2708 changes were off by 120% of their measured mean size, and 93% of the 1736 of a power of ten or more had the right sign. The check of ωB97M-V, whose marks were 2 powers of ten, 50% and 85%, was missed. For the 270 with a ligand that we class, like this one, as binding by one donor, the mean error was +6.9, with a standard deviation of 5.1. For the 51 with this case's charges, the mean error was +10.5, with a standard deviation of 5.4. For the 39 with this ligand, the mean error was +8.3, with a standard deviation of 4.2. Too few have this ion to give an error for those.", "log₁₀ K of binding": {"ωB97M-V": 10.1, "PBE0-D3(BJ)": 11.5, "r²SCAN-D4": 11.9, "LC-ωPBE-D3(BJ)": 10.8}, "agreement": "The 4 methods agree in sign, and span 1.8, or 18% of ωB97M-V's value. They share the structures and the model of the water, whose errors aren't in that spread.", "in_another_continuum": {"ωB97M-V in C-PCM": 14.0}}], "free_energy's_parts_kJ_per_mol": {"ωB97M-V energy in a vacuum": -1188.6, "ωB97M-V SMD solvation": 1132.1, "B3LYP-D4 nuclear motion, with spin and symmetry": -1.0, "total with no outer waters": -57.4, "ωB97M-V change to the model with outer waters": 66.7, "total with 12 outer waters": 9.2}, "species": [{"species": "[CeCl(H₂O)₇]³⁺", "spin": "singlet", "coordination_number": 8, "shape": "square antiprismatic", "bonds_to_the_centre": [{"donor": "Cl", "B3LYP-D4_lengths_Å": [2.592], "ωB97M-V_bond_orders": [1.13]}, {"donor": "H₂O", "B3LYP-D4_lengths_Å": [2.421, 2.431, 2.431, 2.434, 2.448, 2.457, 2.461], "ωB97M-V_bond_orders": [0.47, 0.46, 0.46, 0.46, 0.45, 0.44, 0.43]}], "ωB97M-V_charges_e": {"Ce": 1.45, "Cl": -0.29, "H₂O, on average": 0.26}, "most_positive_proton": {"on": "O", "ωB97M-V_charge_e": 0.447, "B3LYP-D4_bond_length_Å": 0.973}, "ωB97M-V_levels_eV": {"highest filled": -11.312, "lowest empty": -3.294}, "ωB97M-V_dipole_D": 19.01, "ωB97M-V_SMD_solvation_energy_kJ_per_mol": -1953.1, "B3LYP-D4_zero_point_energy_kJ_per_mol": 446.9, "symmetry_number": 1, "searched": {"relaxations by the learned potential": 396, "constitutions ranked by DFT": 14, "forms that DFT began to relax": 12}, "other_forms": [{"form": "[CeCl(H₂O)₈]³⁺", "spin": "singlet", "shape": "tricapped trigonal prismatic", "donors": {"Cl": 1, "H₂O": 8}, "free_energy_above_it_with_no_outer_waters_kJ_per_mol": {"ωB97M-V": -1.7, "PBE0-D3(BJ)": 4.2, "r²SCAN-D4": -3.0, "LC-ωPBE-D3(BJ)": 5.7}}, {"form": "[CeCl(H₂O)₉]³⁺", "spin": "singlet", "shape": "bicapped square antiprismatic", "donors": {"Cl": 1, "H₂O": 9}, "free_energy_above_it_with_no_outer_waters_kJ_per_mol": {"ωB97M-V": 34.7, "PBE0-D3(BJ)": 45.7, "r²SCAN-D4": 28.2, "LC-ωPBE-D3(BJ)": 50.6}}], "forms_compared_with_outer_waters": {"about": "Each is from its own search, and as DFT left it. Their free energies are by ωB97M-V and the learned potential's vibrations, and are unsure by about 10 kJ/mol. ", "forms": [{"form": "[CeCl(H₂O)₇]³⁺", "spin": "singlet", "shape": "square antiprismatic", "donors": {"Cl": 1, "H₂O": 7}, "free_energy_kJ_per_mol": 0}, {"form": "[CeCl(H₂O)₈]³⁺", "spin": "singlet", "shape": "capped square antiprismatic", "donors": {"Cl": 1, "H₂O": 8}, "free_energy_kJ_per_mol": 0}]}, "its_clusters_with_outer_waters": [{"hydrogen_bonds_given_to_the_outer_waters": 12, "hydrogen_bonds_taken_from_them": 1, "ωB97M-V_charge_on_them_e": 0.94, "B3LYP-D4_bonds_to_the_centre_Å": {"Cl": [2.652], "H₂O": [2.365, 2.372, 2.403, 2.413, 2.438, 2.497, 2.497]}, "ωB97M-V_chemical_potential_less_that_with_no_outer_waters_kJ_per_mol": -66.7}]}, {"species": "Cl⁻", "spin": "singlet", "ωB97M-V_most_negative_donor's_charge_e": -1.0, "ωB97M-V_levels_eV": {"highest filled": -8.9, "lowest empty": 2.17}, "ωB97M-V_dipole_D": 0.0, "ωB97M-V_SMD_solvation_energy_kJ_per_mol": -269.7, "B3LYP-D4_zero_point_energy_kJ_per_mol": 0.0, "symmetry_number": 1, "its_clusters_with_outer_waters": [{"hydrogen_bonds_given_to_the_outer_waters": 0, "hydrogen_bonds_taken_from_them": 4, "ωB97M-V_charge_on_them_e": -0.25, "ωB97M-V_chemical_potential_less_that_with_no_outer_waters_kJ_per_mol": -32.2}, {"hydrogen_bonds_given_to_the_outer_waters": 0, "hydrogen_bonds_taken_from_them": 4, "ωB97M-V_charge_on_them_e": -0.27, "ωB97M-V_chemical_potential_less_that_with_no_outer_waters_kJ_per_mol": -30.5}, {"hydrogen_bonds_given_to_the_outer_waters": 0, "hydrogen_bonds_taken_from_them": 4, "ωB97M-V_charge_on_them_e": -0.26, "ωB97M-V_chemical_potential_less_that_with_no_outer_waters_kJ_per_mol": -31.9}]}, {"species": "[CeCl₂(H₂O)₆]²⁺", "spin": "singlet", "coordination_number": 8, "shape": "square antiprismatic", "bonds_to_the_centre": [{"donor": "Cl", "B3LYP-D4_lengths_Å": [2.603, 2.606], "ωB97M-V_bond_orders": [1.06, 1.06]}, {"donor": "H₂O", "B3LYP-D4_lengths_Å": [2.462, 2.463, 2.464, 2.474, 2.484, 2.496], "ωB97M-V_bond_orders": [0.42, 0.42, 0.42, 0.41, 0.4, 0.39]}], "ωB97M-V_charges_e": {"Ce": 1.23, "Cl, on average": -0.34, "H₂O, on average": 0.24}, "most_positive_proton": {"on": "O", "ωB97M-V_charge_e": 0.442, "B3LYP-D4_bond_length_Å": 0.971}, "ωB97M-V_levels_eV": {"highest filled": -10.729, "lowest empty": -2.825}, "ωB97M-V_dipole_D": 24.78, "ωB97M-V_SMD_solvation_energy_kJ_per_mol": -1059.9, "B3LYP-D4_zero_point_energy_kJ_per_mol": 386.1, "symmetry_number": 1.0, "searched": {"relaxations by the learned potential": 396, "constitutions ranked by DFT": 31, "forms that DFT began to relax": 12}, "other_forms": [{"form": "[CeCl₂(H₂O)₇]²⁺", "spin": "singlet", "shape": "tricapped trigonal prismatic", "donors": {"Cl": 2, "H₂O": 7}, "free_energy_above_it_with_no_outer_waters_kJ_per_mol": {"ωB97M-V": 8.7, "PBE0-D3(BJ)": 14.1, "r²SCAN-D4": 7.4, "LC-ωPBE-D3(BJ)": 15.8}}, {"form": "[CeCl₂(H₂O)₅]²⁺", "spin": "singlet", "shape": "pentagonal bipyramidal", "donors": {"Cl": 2, "H₂O": 5}, "free_energy_above_it_with_no_outer_waters_kJ_per_mol": {"ωB97M-V": 15.2, "PBE0-D3(BJ)": 9.0, "r²SCAN-D4": 15.8, "LC-ωPBE-D3(BJ)": 8.4}}], "B3LYP-D4_harmonic_wavenumbers_cm⁻¹": "30 66 68 90 98 109 121 127 132 138 140 149 155 172 179 185 193 197 215 233 236 242 248 261 270 276 301 330 334 344 366 370 385 496 505 518 523 534 550 1554 1557 1558 1560 1568 1574 3731 3732 3732 3734 3735 3737 3813 3814 3814 3816 3816 3818", "B3LYP-D4_atoms_Å": "Ce 0.000 0.000 0.000; Cl 0.012 -1.617 -2.044; Cl -2.565 -0.403 0.186; O -0.227 -2.100 1.267; O 1.766 1.652 -0.476; O -0.896 2.193 0.786; O -0.726 1.388 -1.915; O 2.214 -1.122 0.110; O 0.813 0.429 2.284; H 0.593 -2.451 1.654; H -0.917 -2.206 1.942; H 1.498 2.579 -0.589; H 2.530 1.657 0.124; H -0.212 2.797 1.122; H -1.616 2.215 1.438; H -0.283 1.310 -2.776; H -0.783 2.340 -1.723; H 2.699 -1.321 -0.708; H 2.855 -0.705 0.710; H 1.445 -0.209 2.657; H 1.168 1.313 2.474", "forms_compared_with_outer_waters": {"about": "Each is from its own search, and as DFT left it. Their free energies are by ωB97M-V and the learned potential's vibrations, and are unsure by about 10 kJ/mol. ", "forms": [{"form": "[CeCl₂(H₂O)₆]²⁺", "spin": "singlet", "shape": "square antiprismatic", "donors": {"Cl": 2, "H₂O": 6}, "free_energy_kJ_per_mol": 0}, {"form": "[CeCl₂(H₂O)₆]²⁺", "spin": "singlet", "shape": "dodecahedral", "donors": {"Cl": 2, "H₂O": 6}, "free_energy_kJ_per_mol": 12}]}, "its_clusters_with_outer_waters": [{"hydrogen_bonds_given_to_the_outer_waters": 11, "hydrogen_bonds_taken_from_them": 2, "ωB97M-V_charge_on_them_e": 0.74, "B3LYP-D4_bonds_to_the_centre_Å": {"Cl": [2.646, 2.661], "H₂O": [2.408, 2.41, 2.435, 2.443, 2.513, 2.523]}, "ωB97M-V_chemical_potential_less_that_with_no_outer_waters_kJ_per_mol": -40.6}], "the_first_cluster's_B3LYP-D4_atoms_Å": "Ce 0.000 0.000 0.000; Cl 0.304 -1.737 -1.993; Cl -2.446 -0.995 0.167; O 0.186 -1.868 1.511; O 1.579 1.715 -0.706; O -1.399 1.879 0.557; O -0.908 1.084 -2.089; O 2.362 -0.838 0.169; O 0.700 0.937 2.144; H 1.056 -2.084 1.926; H -0.496 -2.026 2.225; H 1.183 2.523 -1.122; H 2.284 1.989 -0.062; H -1.066 2.812 0.560; H -2.049 1.818 1.312; H -0.589 0.694 -2.918; H -0.678 2.044 -2.132; H 2.907 -0.578 -0.618; H 2.832 -0.479 0.940; H 1.577 0.589 2.475; H 0.811 1.928 2.163; O 1.337 3.545 2.322; H 2.223 3.356 1.946; H 1.460 3.637 3.302; O 3.115 0.141 2.929; H 3.035 -0.830 3.067; H 3.279 0.546 3.813; O 0.103 3.631 -1.871; H 0.404 4.270 -2.534; H -0.155 4.140 -1.066; O 1.614 3.527 5.015; H 1.962 4.322 5.447; H 2.282 2.825 5.191; O 2.503 -2.537 2.870; H 3.127 -3.104 2.389; H 2.292 -3.025 3.682; O 3.502 2.328 1.115; H 4.395 2.561 0.820; H 3.600 1.548 1.698; O 3.659 0.200 -1.969; H 2.964 0.885 -1.939; H 3.528 -0.260 -2.812; O -1.169 0.461 4.114; H -0.858 0.791 4.970; H -0.441 0.641 3.470; O 3.430 1.431 5.347; H 4.339 1.728 5.518; H 3.204 0.878 6.113; O -0.511 4.449 0.621; H -1.117 5.109 0.988; H 0.189 4.285 1.305; O -3.078 1.751 2.637; H -3.265 2.638 2.981; H -2.470 1.338 3.297; O -1.524 -2.190 3.542; H -1.436 -1.272 3.897; H -1.139 -2.765 4.221"}], "run_times": ["a search by a learned potential (OrbMol-v2, with a cheap continuum), with single points by B3LYP-D4 in C-PCM water in PySCF, 3 runs (3 to 29 atoms): 18 to 556 s each on 8 vCPUs (AMD EPYC).", "relaxation of the likeliest forms by B3LYP-D4 in C-PCM water, in PySCF, 4 runs (24 to 29 atoms): 1,388 to 2,213 s each on 16 vCPUs (AMD EPYC, Intel Xeon).", "a search by a learned potential (OrbMol-v2, with a cheap continuum), with single points and forces by B3LYP-D4 in C-PCM water in PySCF, 2 runs (27 to 29 atoms): 383 to 707 s each on 8 vCPUs (AMD EPYC, Intel Xeon).", "a search by a learned potential (OrbMol-v2, with a cheap continuum and a closed-shell stand-in for the centre), with single points and forces by B3LYP-D4 in C-PCM water in PySCF, 2 runs (26 to 27 atoms): 583 to 920 s each on 8 vCPUs (AMD EPYC).", "relaxation of the likeliest forms by B3LYP-D4 in C-PCM water, in PySCF (3 atoms): 17 s on 4 vCPUs (AMD EPYC).", "vibrations by B3LYP-D4 in C-PCM water, in PySCF (3 atoms): 5 s on 4 vCPUs (AMD EPYC).", "def2-TZVPD single points in PySCF, in four functionals in SMD water, and in ωB97M-V also in C-PCM and a vacuum, 10 runs (1 to 26 atoms): 9 to 2,225 s each on 4 vCPUs (AMD EPYC, Intel Xeon).", "def2-TZVPD single points in PySCF, in four functionals in SMD water, and in ωB97M-V also in C-PCM and a vacuum (29 atoms): 1,053 s on 8 vCPUs (AMD EPYC).", "vibrations by B3LYP-D4 in C-PCM water, in PySCF, 6 runs (18 to 29 atoms): 725 to 2,055 s each on 16 vCPUs (AMD EPYC, Intel Xeon).", "a search of outer waters by a learned potential (OrbMol-v2, with a cheap continuum), 7 runs (37 to 62 atoms): 419 to 1,690 s each on 32 vCPUs (AMD EPYC).", "relaxation with outer waters by B3LYP-D4 in C-PCM water, in PySCF, 8 runs (57 to 62 atoms): 1,287 to 4,060 s each on 32 vCPUs (AMD EPYC, Intel Xeon).", "a search of outer waters by a learned potential (OrbMol-v2, with a cheap continuum), with a closed-shell stand-in for the centre, 4 runs (57 to 62 atoms): 985 to 1,792 s each on 32 vCPUs (AMD EPYC, Intel Xeon).", "def2-TZVPD single points in PySCF, in three functionals in SMD water, 4 runs (57 to 62 atoms): 1,376 to 1,654 s each on 32 vCPUs (AMD EPYC, Intel Xeon).", "vibrations with outer waters by B3LYP-D4 in C-PCM water, in PySCF, 9 runs (37 to 59 atoms): 642 to 6,821 s each on 32 vCPUs (AMD EPYC, Intel Xeon).", "single point by B3LYP-D4 in C-PCM water, in PySCF (1 atoms): 11 s on 4 vCPUs (AMD EPYC).", "relaxation with outer waters by B3LYP-D4 in C-PCM water, in PySCF, 3 runs (37 atoms): 310 to 744 s each on 16 vCPUs (AMD EPYC, Intel Xeon).", "def2-TZVPD single points in PySCF, in three functionals in SMD water, 3 runs (37 atoms): 535 to 639 s each on 8 vCPUs (AMD EPYC, Intel Xeon)."]}